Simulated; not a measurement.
{"step": "CH3CNHCH3* → CH3CNHCH2* + H*", "face": "NiSi(111)", "about": "Part of a network of reactions for the thermal atomic layer deposition of NiSi on itself. The slab was cut from the crystal at rev-vdW-DF2's lattice (a = 5.156, b = 3.364, c = 5.600 Å), and is 8.2 Å thick, with its lowest 57% of atoms held and Ni and Si outermost. In rev-vdW-DF2 it had the lowest surface energy, by only 1 to 3%, of 39 endings of 9 low-index faces that aren't polar, each in its smallest cell, at chemical potentials midway between those of the film's equilibria with its two neighbouring solids. In rev-vdW-DF2's tests of this slab with Cl, CO and an adatom, a finer k-mesh than the energies' moved an energy of adsorption by up to 0.01 eV (0.8%), a wider cell (where the site was the same) by 0.009 eV (0.7%), and more held layers by 0.03 eV (2.3%), where the percentages are of those energies' mean size.", "method": "Plane-wave PAW DFT in our DFT code. rev-vdW-DF2 made the structures and vibrations, from starts that learned potentials proposed, and r²SCAN+rVV10, optB88-vdW and RPBE are single points on those structures. optB88-vdW is close kin to rev-vdW-DF2, so their agreement shows little, and RPBE has no dispersion, so it binds large fragments too weakly. A star marks what is adsorbed. Each fragment is alone in its cell on a clean face, where a film that grows is crowded and rough. Energies are electronic, with no zero-point energy unless they say so. The slab is Ni42Si48, with its lowest 51 atoms held, in a cell of 1.16 nm² by 25 Å, with a dipole correction. Its k-mesh is 2×2 shifted for structures and 3×3 shifted for energies, which are extrapolated from a Gaussian smearing of 0.2 eV. Each energy had a search for lower electronic states. rev-vdW-DF2's also tested for a magnet, and the other methods have spin only where it found one. Wavenumbers are with the slab held still, so by the reduced mass the stretch of a bond to one of its atoms is too low, by up to about half where that atom is much the lighter. Reactants and products are each at their lowest found, and apart, from runs that aren't among those timed here. Atoms count as bonded within 1.22 times the sum of their covalent radii plus 0.1 Å, and hollows of different stacking aren't told apart.", "search": "The learned potential PET-MAD began 18 scans and 40 guesses with the bonds half made, and refined the lowest, which it also tried at 24 other places. Another learned potential climbed from 32 copies of the lowest tops. DFT tried 3 of the lowest paths, and a lower one may exist. Moves between sites and conformers are taken to be faster than the step. One calculator jumped between all these structures, which is the likely cause of any warning on its trajectory's energy.", "known_errors": ["Against 15 barriers of small molecules on Ru, Rh, Ir and NiAl, derived from measurements (three are those of functionals that match molecular beams, one of them RPBE), the mean absolute error was 0.41 eV (46% of the mean size) in rev-vdW-DF2, 0.50 (55%) in r²SCAN+rVV10, 0.35 (39%) in optB88-vdW and 0.16 (18%) in RPBE. On average rev-vdW-DF2 put the 7 from the gas 0.56 eV (77%) too low, the 5 splittings on the surface 0.29 eV (31%) too low and the 3 recombinations 0.28 eV (22%) too high. In rev-vdW-DF2, 29 differences between them of over 0.2 eV (0.87 on average) were 58% off, and 86% had the right sign. So rev-vdW-DF2 missed our pass mark (0.2 eV and 25%, with differences under 50% off and 85% right in sign). RPBE met it. Trends between faces are barely tested. No measured case had a halogen, a precursor or a large ligand, or was on Mo or a silicide.", "A random 162 steps were searched again on PET-MAD alone, about three times as hard and from another seed. In rev-vdW-DF2 its top was over 0.1 eV lower (about 14% of a typical barrier) in 24, and that much higher in 11. Only 10 of the lower ones were converged saddles that lead to the products, and those were at most 0.5 eV lower.", "As a test of the program alone, VASP made r²SCAN+rVV10 single points on the same structures for 1099 steps of smaller fragments without spin. Its barriers differed from our DFT code's by a mean 0.004 eV (0.6% of their mean size), and by at most 0.03."], "outcome": "The top is a saddle that was converged on DFT's forces, with a negative curvature along its mode. DFT relaxations from its two sides gave the structures before and after it. Those could stop at 0.05 eV/Å, so either may be a shelf and no true minimum.", "top_above_the_reactants_eV": {"rev-vdW-DF2": 1.6, "r²SCAN+rVV10": 1.65, "optB88-vdW": 1.7, "RPBE": 1.72, "range": "0.12 eV, 7% of their mean size (0.10 eV without RPBE)"}, "reaction_energy_eV": {"rev-vdW-DF2": 0.07, "r²SCAN+rVV10": 0.01, "optB88-vdW": 0.03, "RPBE": -0.05, "range": "0.12 eV, of values near zero (0.06 eV without RPBE)", "signs": "differ, but only by RPBE's"}, "rates": {"about": "By transition-state theory, at kT/h over the highest in free energy of the top and the two sides, with no tunnelling, diffusion or count of equivalent paths. Where two fragments meet, a constant is per site, and is to be multiplied by both coverages. The adsorbate's atoms vibrate harmonically on a rigid slab, with imaginary modes and those under 50 cm⁻¹ raised to that, which understates the entropy of what is loosely bound.", "°C": [200, 300, 400], "forward": {"rev-vdW-DF2_zero_point_change_to_the_top_eV": -0.17, "rev-vdW-DF2_prefactor_over_the_top_at_300_°C_per_s": "4.6e+12", "log10_rate_constant_per_s": {"rev-vdW-DF2": [-2.6, 0.1, 2.0], "r²SCAN+rVV10": [-3.1, -0.3, 1.7], "optB88-vdW": [-3.7, -0.8, 1.3], "RPBE": [-3.9, -1.0, 1.1], "range": [1.3, 1.1, 0.9], "range_without_RPBE": [1.1, 0.9, 0.7]}}, "backward": {"rev-vdW-DF2_zero_point_change_to_the_top_eV": -0.04, "rev-vdW-DF2_prefactor_over_the_top_at_300_°C_per_s": "1.4e+12", "log10_rate_constant_per_s": {"rev-vdW-DF2": [-3.7, -0.9, 1.0], "r²SCAN+rVV10": [-4.8, -1.9, 0.2], "optB88-vdW": [-5.2, -2.2, 0.0], "RPBE": [-6.3, -3.1, -0.8], "range": [2.6, 2.2, 1.8], "range_without_RPBE": [1.5, 1.3, 1.0]}}}, "in_rev-vdW-DF2": {"apart": {"CH3CNHCH3*": "C to 2 Si; N to 1 Si", "CH3CNHCH2*": "C to 1 Si (×2)", "H*": "H to 1 Si"}, "along_the_path": {"before": {"eV_against_the_top_on_the_structures_mesh": -1.61, "parting_C8–H9_Å": 1.1, "bonded": "C to 2 Si; N to 1 Si"}, "top": {"eV_against_the_top_on_the_structures_mesh": 0.0, "parting_C8–H9_Å": 1.62, "bonded": "C to 2 Si; N to 1 Si; C to 1 Ni; H to 1 Ni"}, "after": {"eV_against_the_top_on_the_structures_mesh": -0.6, "parting_C8–H9_Å": 2.63, "bonded": "C to 2 Si; N to 1 Si; C to 1 Ni; H to 1 Ni and 1 Si"}}, "at_the_top": {"bonds_to_the_slab_Å": {"C5–Si(s)": [1.96, 1.98], "N6–Si(s)": [1.97], "C8–Ni(s)": [2.13], "H9–Ni(s)": [1.49]}, "own_bonds_Å": {"C1–C5": 1.52, "C5–N6": 1.53, "N6–C8": 1.51}, "bader_charge_e": -1.49, "bader_charges_e": {"C1": 0.02, "C5": -0.9, "N6": -1.15, "C8": 0.09}, "work_function_eV": {"clean": 4.92, "with_it": 3.94}, "d_band_centre_of_the_bonded_atoms_when_clean_eV": -2.02, "largest_move_of_a_slab_atom_Å": 0.21, "wavenumbers_cm-1": "923i 150 172 184 217 259 300 340 395 454 570 603 733 802 896 998 1017 1030 1090 1152 1195 1290 1351 1410 1424 1428 1956 2904 2947 2963 3000 3036 3242", "structure_Å": "C1 0.00 0.00 2.34; H2 0.64 -0.63 2.98; H3 -0.38 0.84 2.95; H4 -0.87 -0.61 2.05; C5 0.72 0.48 1.09; N6 1.95 1.31 1.48; H7 1.68 1.95 2.24; C8 3.12 0.43 1.86; H9 4.49 0.18 1.03; H10 2.80 -0.46 2.41; H11 3.78 1.04 2.49; Si(s) -0.34 1.40 -0.27; Si(s) 1.40 -0.78 -0.26; Si(s) 2.76 2.10 -0.13; Ni(s) 3.62 -0.15 -0.13"}}, "run_times": ["a search for a fragment's poses with the learned potential PET-MAD (101 atoms): 567 s on 16 vCPUs (AMD EPYC).", "a search for a step's saddles with the learned potential PET-MAD (101 atoms): 1,820 s on 16 vCPUs (Intel Xeon).", "rev-vdW-DF2 search for a saddle and its ends in our DFT code, with the learned potential PET-MAD choosing the steps (101 atoms): 974 s on 16 vCPUs (Intel Xeon).", "rev-vdW-DF2 relaxation of a slab in our DFT code (90 atoms): 40 s on 16 vCPUs (AMD EPYC).", "rev-vdW-DF2 single point on a slab in our DFT code, with a search for lower electronic states, 3 runs (90 to 101 atoms): 27 to 577 s each on 16 vCPUs (AMD EPYC, Intel Xeon).", "r²SCAN+rVV10 single point on a slab in our DFT code, with a search for lower electronic states, 2 runs (90 to 101 atoms): 126 to 184 s each on 16 vCPUs (AMD EPYC).", "optB88-vdW single point on a slab in our DFT code, with a search for lower electronic states, 2 runs (90 to 101 atoms): 44 to 102 s each on 16 vCPUs (AMD EPYC, Intel Xeon).", "RPBE single point on a slab in our DFT code, with a search for lower electronic states, 2 runs (90 to 101 atoms): 29 to 54 s each on 16 vCPUs (AMD EPYC, Intel Xeon).", "searches for saddles and their ends with a learned potential, and not DFT (101 atoms): 19 s on one shared H100.", "rev-vdW-DF2 force constants of an adsorbate by finite differences in our DFT code, 2 runs (101 atoms): 427 to 1,004 s each on 16 vCPUs (AMD EPYC, Intel Xeon)."]}